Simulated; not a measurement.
{"formula": "Hf2Pd2GaBi", "space_group": "I-42d", "property": "infrared spectrum", "method": {"name": "r²SCAN, from the harmonic vibrations at Γ and the Born charges", "program": "dft", "known_error": "In our tests of r²SCAN on 200 measured infrared and Raman lines of 41 crystals, half of the frequencies were within 1.6% and nine in ten within 7%, soft ones worst, but no intensity was compared with a measurement."}, "notes": ["By symmetry, the optical modes are 2A1 + 4B1, seen in Raman spectra alone; 4B2 + 10E, seen in both Raman and infrared spectra; and 3A2, seen in neither.", "Only a few kinds of bond are examined in naming a mode's motion, so it may also stretch others.", "The lines are at their harmonic, transverse frequencies. Stability away from Γ wasn't calculated. Intensities are areas, averaged over directions and for a mole of the formula as it's written. A relative one has the largest as 100, and is null where symmetry forbids the line. Brackets give the direction of the field that is absorbed. Only the main shares of the kinetic energy are given.", "The values leave out spin–orbit coupling.", "The remaining notes are on the crystal's structure and ground state.", "Without spin–orbit coupling, the gap in r²SCAN of a compound of Pb, Bi or Po can be far wider than the real one, as it is in PbTe and Bi₂Te₃."], "structure": {"cell": {"a": 6.305, "c": 12.529}, "sites": [["Hf", "8c", 0, 0, 0.2428], ["Pd", "8d", 0.2382, 0.25, 0.125], ["Ga", "4a", 0, 0, 0], ["Bi", "4b", 0, 0, 0.5]], "relaxed_in": "r²SCAN", "starting_structure": "a calculated one from the Open Quantum Materials Database"}, "values": {"infrared_active_lines": 14, "strongest_line_cm-1": 189, "its_intensity_km_per_mol": 320, "total_intensity_km_per_mol": 915, "highest_polar_longitudinal_frequency_cm-1": 206, "lines": [{"frequency_cm-1": 80, "symmetry": "E (⊥ c)", "relative_intensity": 2, "raman_active": true, "kinetic_energy": "Bi 50%, Hf 38%"}, {"frequency_cm-1": 80, "symmetry": "B1", "relative_intensity": null, "raman_active": true, "kinetic_energy": "Bi 57%, Hf 32%"}, {"frequency_cm-1": 93, "symmetry": "E (⊥ c)", "relative_intensity": 0, "raman_active": true, "kinetic_energy": "Hf 84%"}, {"frequency_cm-1": 104, "symmetry": "B2 (∥ c)", "relative_intensity": 2, "raman_active": true, "kinetic_energy": "Bi 55%, Pd 28%"}, {"frequency_cm-1": 105, "symmetry": "E (⊥ c)", "relative_intensity": 0, "raman_active": true, "kinetic_energy": "Bi 54%, Pd 20%, Hf 16%"}, {"frequency_cm-1": 110, "symmetry": "E (⊥ c)", "relative_intensity": 1, "raman_active": true, "kinetic_energy": "Hf 71%, Pd 24%"}, {"frequency_cm-1": 116, "symmetry": "A2", "relative_intensity": null, "raman_active": false, "kinetic_energy": "Hf 85%"}, {"frequency_cm-1": 117, "symmetry": "A1", "relative_intensity": null, "raman_active": true, "kinetic_energy": "Hf 83%, Pd 17%"}, {"frequency_cm-1": 120, "symmetry": "E (⊥ c)", "relative_intensity": 6, "raman_active": true, "kinetic_energy": "Pd 43%, Ga 36%, Hf 20%"}, {"frequency_cm-1": 126, "symmetry": "B1", "relative_intensity": null, "raman_active": true, "kinetic_energy": "Hf 46%, Ga 27%, Bi 17%"}, {"frequency_cm-1": 144, "symmetry": "B2 (∥ c)", "relative_intensity": 34, "raman_active": true, "kinetic_energy": "Hf 42%, Pd 34%"}, {"frequency_cm-1": 148, "symmetry": "E (⊥ c)", "relative_intensity": 14, "raman_active": true, "kinetic_energy": "Hf 44%, Ga 42%"}, {"frequency_cm-1": 152, "symmetry": "A2", "relative_intensity": null, "raman_active": false, "kinetic_energy": "Pd 94%"}, {"frequency_cm-1": 162, "symmetry": "E (⊥ c)", "relative_intensity": 8, "raman_active": true, "kinetic_energy": "Hf 33%, Bi 31%, Ga 22%"}, {"frequency_cm-1": 166, "symmetry": "A1", "relative_intensity": null, "raman_active": true, "kinetic_energy": "Pd 83%, Hf 17%"}, {"frequency_cm-1": 167, "symmetry": "B1", "relative_intensity": null, "raman_active": true, "kinetic_energy": "Pd 41%, Bi 26%, Ga 21%", "motion": "stretches Pd–Bi"}, {"frequency_cm-1": 176, "symmetry": "E (⊥ c)", "relative_intensity": 31, "raman_active": true, "kinetic_energy": "Ga 53%, Pd 35%"}, {"frequency_cm-1": 181, "symmetry": "B2 (∥ c)", "relative_intensity": 38, "raman_active": true, "kinetic_energy": "Ga 65%, Pd 35%"}, {"frequency_cm-1": 185, "symmetry": "A2", "relative_intensity": null, "raman_active": false, "kinetic_energy": "Pd 91%", "motion": "stretches Pd–Bi"}, {"frequency_cm-1": 189, "symmetry": "E (⊥ c)", "relative_intensity": 100, "raman_active": true, "kinetic_energy": "Pd 54%, Ga 22%, Hf 22%"}, {"frequency_cm-1": 195, "symmetry": "B1", "relative_intensity": null, "raman_active": true, "kinetic_energy": "Ga 52%, Pd 38%"}, {"frequency_cm-1": 198, "symmetry": "B2 (∥ c)", "relative_intensity": 24, "raman_active": true, "kinetic_energy": "Pd 78%", "motion": "stretches Pd–Bi"}, {"frequency_cm-1": 200, "symmetry": "E (⊥ c)", "relative_intensity": 27, "raman_active": true, "kinetic_energy": "Pd 63%, Hf 21%, Bi 16%", "motion": "stretches Pd–Bi"}]}, "ground_state": {"method": "r²SCAN", "program": "dft", "energy_above_hull_meV_per_atom": 11, "magnetic_order": "none"}, "notes_on_the_results": {"notes": ["The Born charges, as means over directions and each element's atoms, are 2.72 for Hf, −3.37 for Pd, 0.79 for Ga and 0.52 for Bi. A line's dipole needn't follow from the mean Born charges, since their principal values run from 2.23 to 3.19 for Hf."]}, "run_times": {"this_property": ["r²SCAN DFPT Γ-point phonons, permittivity and Born charges with their ground state (12 atoms, 147 k-points, further k-points of its own for the field's response): 94 s on 16 vCPUs (AMD EPYC)."]}}